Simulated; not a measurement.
{"formula": "C14H32Gd2O28", "space_group": "P-1", "property": "electric field gradients and quadrupole couplings", "method": {"name": "r²SCAN+rVV10", "program": "dft", "known_error": "In our tests on 74 crystals, none a known magnet or with a U, 83 quadrupole couplings lay typically 10% from the measured ones, but small ones can be far off, and in four salts with nearly degenerate d orbitals Fe's Mössbauer splittings were mostly 1.6 to 3 times too large."}, "notes": ["The gradients are for atoms at rest. Vzz is the tensor's principal value of largest size. A coupling is the size of eQVzz/h, for the isotope's tabulated quadrupole moment Q (Stone, IAEA, INDC(NDS)-0833, 2021). A site's number counts its element's sites in the structure's order.", "Spin–orbit coupling is left out, which can move the gradients at and beside Gd. In our tests it moved some heavy elements' by next to nothing, and Bi's in Bi₂Se₃ by over half.", "The gradient at Gd is less sure than the known error says: in our tests on three metals, Gd's was 0.4 to 1.6 times the measured one.", "The gradients are those of the magnetic state, whose order, uneven filling of the orbitals or slight distortion can give a site a gradient or an asymmetry that the structure's symmetry forbids. Where it makes a site's atoms differ, the largest is given. An NQR line leaves out the hyperfine field of that order, which would split it.", "Our tests had no ²H. Where water or a CH₃, NH₃ or NH₄ group turns, a measured coupling is an average, and can be far smaller.", "The remaining notes are on the crystal's structure and ground state.", "The gap in r²SCAN+rVV10 is typically 20 to 30% too narrow, by our tests.", "r²SCAN+rVV10 can choose the wrong magnetic order, or give one to a crystal that really has none."], "caution": "Some of these results are doubtful; see the notes after them.", "values": {"sites": {"Gd": {"Vzz_1e21_V_per_m2": -8.44, "asymmetry": 0.39, "isotope": "155Gd", "quadrupole_coupling_size_MHz": 259, "highest_NQR_line_MHz": 133}, "H1": {"Vzz_1e21_V_per_m2": 3.15, "asymmetry": 0.17, "isotope": "2H", "quadrupole_coupling_size_MHz": 0.217, "highest_NQR_line_MHz": 0.172}, "H2": {"Vzz_1e21_V_per_m2": 3.67, "asymmetry": 0.12, "isotope": "2H", "quadrupole_coupling_size_MHz": 0.254, "highest_NQR_line_MHz": 0.198}, "H3": {"Vzz_1e21_V_per_m2": 3.61, "asymmetry": 0.09, "isotope": "2H", "quadrupole_coupling_size_MHz": 0.25, "highest_NQR_line_MHz": 0.193}, "H4": {"Vzz_1e21_V_per_m2": 2.63, "asymmetry": 0.08, "isotope": "2H", "quadrupole_coupling_size_MHz": 0.182, "highest_NQR_line_MHz": 0.14}, "H5": {"Vzz_1e21_V_per_m2": 3.55, "asymmetry": 0.16, "isotope": "2H", "quadrupole_coupling_size_MHz": 0.246, "highest_NQR_line_MHz": 0.194}, "H6": {"Vzz_1e21_V_per_m2": 3.04, "asymmetry": 0.2, "isotope": "2H", "quadrupole_coupling_size_MHz": 0.21, "highest_NQR_line_MHz": 0.168}, "H7": {"Vzz_1e21_V_per_m2": 4.05, "asymmetry": 0.11, "isotope": "2H", "quadrupole_coupling_size_MHz": 0.28, "highest_NQR_line_MHz": 0.218}, "H8": {"Vzz_1e21_V_per_m2": 2.6, "asymmetry": 0.07, "isotope": "2H", "quadrupole_coupling_size_MHz": 0.18, "highest_NQR_line_MHz": 0.138}, "H9": {"Vzz_1e21_V_per_m2": 2.56, "asymmetry": 0.05, "isotope": "2H", "quadrupole_coupling_size_MHz": 0.177, "highest_NQR_line_MHz": 0.135}, "H10": {"Vzz_1e21_V_per_m2": 2.56, "asymmetry": 0.17, "isotope": "2H", "quadrupole_coupling_size_MHz": 0.177, "highest_NQR_line_MHz": 0.14}, "H11": {"Vzz_1e21_V_per_m2": 2.83, "asymmetry": 0.09, "isotope": "2H", "quadrupole_coupling_size_MHz": 0.196, "highest_NQR_line_MHz": 0.151}, "H12": {"Vzz_1e21_V_per_m2": 3.44, "asymmetry": 0.11, "isotope": "2H", "quadrupole_coupling_size_MHz": 0.238, "highest_NQR_line_MHz": 0.185}, "H13": {"Vzz_1e21_V_per_m2": 3.3, "asymmetry": 0.11, "isotope": "2H", "quadrupole_coupling_size_MHz": 0.228, "highest_NQR_line_MHz": 0.178}, "H14": {"Vzz_1e21_V_per_m2": 2.61, "asymmetry": 0.05, "isotope": "2H", "quadrupole_coupling_size_MHz": 0.181, "highest_NQR_line_MHz": 0.138}, "H15": {"Vzz_1e21_V_per_m2": 2.71, "asymmetry": 0.16, "isotope": "2H", "quadrupole_coupling_size_MHz": 0.187, "highest_NQR_line_MHz": 0.148}, "H16": {"Vzz_1e21_V_per_m2": 3.75, "asymmetry": 0.09, "isotope": "2H", "quadrupole_coupling_size_MHz": 0.259, "highest_NQR_line_MHz": 0.201}, "C1": {"Vzz_1e21_V_per_m2": 3.82, "asymmetry": 0.29}, "C2": {"Vzz_1e21_V_per_m2": 3.75, "asymmetry": 0.26}, "C3": {"Vzz_1e21_V_per_m2": 3.81, "asymmetry": 0.23}, "C4": {"Vzz_1e21_V_per_m2": 3.87, "asymmetry": 0.32}, "C5": {"Vzz_1e21_V_per_m2": 4.17, "asymmetry": 0.37}, "C6": {"Vzz_1e21_V_per_m2": 3.72, "asymmetry": 0.34}, "C7": {"Vzz_1e21_V_per_m2": 3.24, "asymmetry": 0.24}, "O1": {"Vzz_1e21_V_per_m2": -11.4, "asymmetry": 0.59, "Vzz_axis": "at 87° to its shortest bond (to C)", "isotope": "17O", "quadrupole_coupling_size_MHz": 7.08, "highest_NQR_line_MHz": 2.0}, "O2": {"Vzz_1e21_V_per_m2": -16.5, "asymmetry": 0.87, "Vzz_axis": "at 90° to the line to its nearest atom, an H", "isotope": "17O", "quadrupole_coupling_size_MHz": 10.2, "highest_NQR_line_MHz": 2.75}, "O3": {"Vzz_1e21_V_per_m2": -16.4, "asymmetry": 0.89, "Vzz_axis": "at 87° to the line to its nearest atom, an H", "isotope": "17O", "quadrupole_coupling_size_MHz": 10.2, "highest_NQR_line_MHz": 2.74}, "O4": {"Vzz_1e21_V_per_m2": -11.5, "asymmetry": 0.71, "Vzz_axis": "at 88° to its shortest bond (to C)", "isotope": "17O", "quadrupole_coupling_size_MHz": 7.14, "highest_NQR_line_MHz": 1.98}, "O5": {"Vzz_1e21_V_per_m2": -12.7, "asymmetry": 0.61, "Vzz_axis": "at 90° to its shortest bond (to C)", "isotope": "17O", "quadrupole_coupling_size_MHz": 7.86, "highest_NQR_line_MHz": 2.22}, "O6": {"Vzz_1e21_V_per_m2": -12.9, "asymmetry": 0.45, "Vzz_axis": "at 88° to its shortest bond (to C)", "isotope": "17O", "quadrupole_coupling_size_MHz": 7.96, "highest_NQR_line_MHz": 2.3}, "O7": {"Vzz_1e21_V_per_m2": -12.0, "asymmetry": 0.59, "Vzz_axis": "at 87° to its shortest bond (to C)", "isotope": "17O", "quadrupole_coupling_size_MHz": 7.41, "highest_NQR_line_MHz": 2.1}, "O8": {"Vzz_1e21_V_per_m2": -14.5, "asymmetry": 0.79, "Vzz_axis": "at 87° to the line to its nearest atom, an H", "isotope": "17O", "quadrupole_coupling_size_MHz": 8.98, "highest_NQR_line_MHz": 2.46}, "O9": {"Vzz_1e21_V_per_m2": -16.1, "asymmetry": 0.92, "Vzz_axis": "at 90° to the line to its nearest atom, an H", "isotope": "17O", "quadrupole_coupling_size_MHz": 9.99, "highest_NQR_line_MHz": 2.68}, "O10": {"Vzz_1e21_V_per_m2": -11.0, "asymmetry": 0.95, "Vzz_axis": "at 88° to the line to its nearest atom, an H", "isotope": "17O", "quadrupole_coupling_size_MHz": 6.82, "highest_NQR_line_MHz": 1.82}, "O11": {"Vzz_1e21_V_per_m2": -12.7, "asymmetry": 0.87, "Vzz_axis": "at 87° to the line to its nearest atom, an H", "isotope": "17O", "quadrupole_coupling_size_MHz": 7.87, "highest_NQR_line_MHz": 2.12}, "O12": {"Vzz_1e21_V_per_m2": 15.2, "asymmetry": 0.92, "Vzz_axis": "at 54° to the line to its nearest atom, an H", "isotope": "17O", "quadrupole_coupling_size_MHz": 9.42, "highest_NQR_line_MHz": 2.52}, "O13": {"Vzz_1e21_V_per_m2": -12.0, "asymmetry": 0.69, "Vzz_axis": "at 87° to its shortest bond (to C)", "isotope": "17O", "quadrupole_coupling_size_MHz": 7.46, "highest_NQR_line_MHz": 2.08}, "O14": {"Vzz_1e21_V_per_m2": -12.6, "asymmetry": 0.78, "Vzz_axis": "at 87° to the line to its nearest atom, an H", "isotope": "17O", "quadrupole_coupling_size_MHz": 7.81, "highest_NQR_line_MHz": 2.14}}}, "structure": {"cell": {"a": 6.078, "b": 8.679, "c": 12.982, "alpha": 100.67, "beta": 101.69, "gamma": 96.91}, "sites": [["Gd", "2i", 0.2511, 0.2226, 0.224], ["H", "2i", 0.0613, 0.7514, 0.426], ["H", "2i", 0.1552, 0.64, 0.9976], ["H", "2i", 0.1173, 0.3554, 0.789], ["H", "2i", 0.1757, 0.1136, 0.6848], ["H", "2i", 0.1807, 0.9272, 0.3149], ["H", "2i", 0.1663, 0.3183, 0.4538], ["H", "2i", 0.2138, 0.5189, 0.0688], ["H", "2i", 0.2522, 0.9831, 0.5191], ["H", "2i", 0.3003, 0.591, 0.5005], ["H", "2i", 0.3697, 0.495, 0.7435], ["H", "2i", 0.2843, 0.4559, 0.8942], ["H", "2i", 0.3501, 0.758, 0.8579], ["H", "2i", 0.366, 0.2231, 0.8741], ["H", "2i", 0.4232, 0.3087, 0.6027], ["H", "2i", 0.46, 0.2082, 0.0306], ["H", "2i", 0.4656, 0.8965, 0.1112], ["C", "2i", 0.0511, 0.9297, 0.0185], ["C", "2i", 0.0795, 0.9527, 0.5302], ["C", "2i", 0.0906, 0.991, 0.6508], ["C", "2i", 0.2324, 0.8842, 0.7073], ["C", "2i", 0.2488, 0.5952, 0.2896], ["C", "2i", 0.3964, 0.5109, 0.4591], ["C", "2i", 0.4653, 0.576, 0.3668], ["O", "2i", -0.0023, 0.7979, 0.9534], ["O", "2i", 0, 0.2134, 0.5105], ["O", "2i", 0.1313, 0.0305, 0.3292], ["O", "2i", 0.1354, 0.7967, 0.7577], ["O", "2i", 0.158, 0.7165, 0.313], ["O", "2i", 0.1686, 0.4847, 0.2085], ["O", "2i", 0.1809, 0.9588, 0.1108], ["O", "2i", 0.2573, 0.5639, 0.0116], ["O", "2i", 0.2607, 0.3607, 0.4086], ["O", "2i", 0.2793, 0.3867, 0.8231], ["O", "2i", 0.3893, 0.1275, 0.9027], ["O", "2i", 0.4267, 0.5399, 0.6862], ["O", "2i", 0.4349, 0.8915, 0.6988], ["O", "2i", 0.4948, 0.2547, 0.1095]], "relaxed_in": "r²SCAN+rVV10", "starting_structure": "a measured one from the Crystallography Open Database"}, "ground_state": {"method": "r²SCAN+rVV10", "program": "dft", "energy_above_hull_meV_per_atom": 91, "magnetic_order": "ferromagnetic", "kind_of_order_is_decided_in_this_method": false}, "notes_on_the_results": {"notes": ["By Löwdin's projections, O2's p orbital along the axis of Vzz holds 1.92 electrons, and the two across it 1.50 each on average; O3's p orbital along the axis of Vzz holds 1.90 electrons, and the two across it 1.49 each on average; O9's p orbital along the axis of Vzz holds 1.91 electrons, and the two across it 1.50 each on average. These counts move charge from anions to cations, so they compare only between sites with like neighbours, and to about 0.03 electron. In our tests such counts followed large changes of a gradient, but not always those of about 10%.", "Where the asymmetry is near 1, Vzz's sign and axis say little.", "The remaining notes are on the crystal's structure and ground state.", "The magnetic order is undecided, since the lowest states are too close to rank with confidence."]}, "run_times": {"this_property": ["r²SCAN+rVV10 single point with electric field gradients (76 atoms, 72 k-points, spin-polarised): 2.6 min on 16 vCPUs (AMD EPYC).", "r²SCAN+rVV10 single point (76 atoms, 72 k-points, spin-polarised): 3.3 min on 16 vCPUs (AMD EPYC).", "Together these used 95 vCPU-minutes."]}}